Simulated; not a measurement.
{"formula": "Sr3Ca", "space_group": "C2/m", "property": "a calculation that gave no result", "of": {"calculation": "the spins' linear response", "settings": {"transition": "Néel", "functional": "r2SCAN"}}, "method": {"name": "the spins' linear response, for the crystal as relaxed in r²SCAN", "program": "dft"}, "caution": "The crystal's structure or ground state is in some doubt; see the notes after the results.", "structure": {"cell": {"a": 14.054, "b": 4.218, "c": 7.282, "beta": 99.65}, "sites": [["Sr", "2a", 0, 0, 0], ["Sr", "4i", 0.2467, 0, 0.7443], ["Ca", "2d", 0, 0.5, 0.5]], "relaxed_in": "r²SCAN", "starting_structure": "a calculated one from the Alexandria database"}, "ground_state": {"method": "r²SCAN", "program": "dft", "energy_above_hull_meV_per_atom": 21, "magnetic_order": "antiferromagnetic"}, "notes_on_the_results": {"notes": ["The calculation in r²SCAN gave no ordering temperature. In this calculation the order doesn't hold, since some of its spins turn over or die, so there are no values.", "The remaining notes are on the crystal's structure and ground state.", "Only some starts reach its moments, and DFT often gives such a metal moments that the real one lacks, so this one's may not be real."]}, "run_times": {"this_calculation": ["r²SCAN single point (8 atoms, 40 k-points, spin-polarised, light settings): 44 s on 4 vCPUs (Intel Xeon)."]}}